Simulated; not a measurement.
{"formula": "CrPt6Cu", "space_group": "Fm-3m", "property": "magnetic moments under pressure", "method": {"name": "r²SCAN, from cells of slightly less and more volume with the shape and atoms relaxed, at 0 K", "program": "dft", "known_error": "In our tests of r²SCAN on three strongly magnetic metals, the net moment's fall with pressure was within 12% of the measured one in two of them, but three times too small in YFe₂, and in 29 crystals whose d ln m/d ln V was 1 or more, another meta-GGA found no magnetic order in half, and typically differed by a factor of two in the rest."}, "notes": ["The values leave out spin–orbit coupling.", "The remaining notes are on the crystal's structure and ground state.", "r²SCAN puts the magnetic metals Cr, Fe and Co too low in energy beside many of their compounds, so one that has been made can seem unstable, most of all where that element is among its competing phases.", "r²SCAN can give a metal moments that are too large, or that the real one lacks, and can choose the wrong order."], "values": {"log_moment_slope_with_log_volume": 0.73, "hydrostatic_bulk_modulus_GPa": 238}, "structure": {"cell": {"a": 7.768}, "sites": [["Cr", "4a", 0, 0, 0], ["Pt", "24d", 0, 0.25, 0.25], ["Cu", "4b", 0.5, 0.5, 0.5]], "relaxed_in": "r²SCAN", "starting_structure": "a calculated one, made by putting other elements into a structure from the Materials Project or the Crystallography Open Database and relaxing it with the learned potential PET-OMat"}, "ground_state": {"method": "r²SCAN", "program": "dft", "energy_above_hull_meV_per_atom": 19, "magnetic_order": "antiferromagnetic"}, "notes_on_the_results": {"notes": ["With 2% less and more volume (steps of 0.02 in ln V), and the shape and atoms relaxed, in the same magnetic order, the pressure changes by +5.02 and −4.51 GPa, which is a bulk modulus of 238 GPa.", "The integral of the spin density's size, which is 0.47 μB per atom, changes by −1.49% when squeezed and by +1.44% when stretched, so d ln m/d ln V is 0.73.", "The remaining notes are on the crystal's structure and ground state.", "The crystal lies 19 meV per atom above another structure of this formula, one from Alexandria in space group P4/mmm."]}, "run_times": {"this_property": ["r²SCAN relaxation in a fixed cell, 5 runs (16 atoms, 500 k-points, spin-polarised, 1 step): 21 to 35 s each on 16 vCPUs (AMD EPYC), summing to 2.5 min."]}}